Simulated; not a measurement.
{"formula": "Fe5Si3", "space_group": "Cmmm", "property": "magnetic ground state among collinear orders", "method": {"name": "r²SCAN", "program": "dft", "known_error": "On metals of V to Ni other than oxides and halides in our tests, it told rightly whether a magnet has a net moment or is an antiferromagnet in 82 of 96, made strong magnets' net moments 14% too large on average, and gave moments to 13 of 22 that have no magnetic order. Its competing phases and elements may have used one too. Put on one zero, their energies agreed within 0.13 meV per atom in nine of ten, but about one magnetic run in fifty ended in another state."}, "notes": ["The moments are spins alone, and a site's is that within a sphere whose radius is about 0.4 of its atom's shortest bond.", "A label such as Fe1 counts that element's sites, in the structure's order.", "r²SCAN puts the magnetic metals Cr, Fe and Co too low in energy beside many of their compounds, so one that has been made can seem unstable, most of all where that element is among its competing phases.", "r²SCAN can give a metal moments that are too large, or that the real one lacks, and can choose the wrong order."], "caution": "Some of these results are doubtful; see the notes after them.", "structure": {"cell": {"a": 5.525, "b": 7.798, "c": 3.872}, "sites": [["Fe", "2a", 0, 0, 0], ["Fe", "4e", 0.25, 0.25, 0], ["Fe", "4h", 0.2584, 0, 0.5], ["Si", "2b", 0.5, 0, 0], ["Si", "4j", 0, 0.2431, 0.5]], "relaxed_in": "r²SCAN", "starting_structure": "a calculated one from the Alexandria database"}, "values": {"magnetic_order": "antiferromagnetic", "kind_of_order_is_decided_in_this_method": true, "net_moment_μB_per_formula_unit": 0.0, "site_moments_μB": {"Fe1": [2.87, -2.87], "Fe3": [0.92, -0.92]}, "list_of_orders": [{"order": "the ground state's order (spins opposed in none of the Fe1–Fe1 pairs at 3.88 Å and all at 4.77 Å)", "energy_meV_per_magnetic_atom": -4.2}, {"order": "parallel spins", "energy_meV_per_magnetic_atom": 0}, {"order": "spins opposed in all of the Fe1–Fe1 pairs at 3.88 Å and none at 4.77 Å", "energy_meV_per_magnetic_atom": 42}, {"order": "spins opposed in all of the Fe1–Fe1 pairs at 3.88 Å and all at 4.77 Å", "energy_meV_per_magnetic_atom": 63}]}, "measured": ["Measured on Fe5Si3 (D8_8 (Mn5Si3 type), P63/mcm): saturation moment per atom 0.606 μB (0 K)."], "ground_state": {"method": "r²SCAN", "program": "dft", "energy_above_hull_meV_per_atom": 38}, "notes_on_the_results": {"notes": ["By their coarse meshes of k-points, the list's energies can be several meV off.", "Another structure of this formula, a measured one (COD 9009219) in space group P6_3/mcm, lies 31 meV per atom below the crystal.", "Spins are parallel out to 3.87 Å, and opposed in all of the Fe3–Fe3 pairs at 3.90 Å and in none of the Fe1–Fe3 pairs at 4.53 Å. The spins form alternating (010) layers, 3.9 Å apart.", "This is the lowest state found from 27 collinear starts. The list's distances and energies, per magnetic atom, are from rougher runs with fewer k-points, on the structure relaxed from parallel spins. With the two compared states relaxed and with the full k-points, this state lies 6.1 meV per magnetic atom below parallel spins. The list leaves out the state without moments, which lies at +500. The atoms that count as magnetic here are 3/5 of the Fe."]}}